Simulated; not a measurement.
{"formula": "Li2Pb3Cl8", "space_group": "C2/m", "property": "refractive index and optical absorption", "method": {"name": "r²SCAN+rVV10 by independent particles, moved to HSE06's gap, without excitons, local fields, phonons or spin–orbit coupling", "program": "dft", "known_error": "In our tests on 54 crystals with direct gaps over 1.2 eV, it missed the refractive index measured below the gap by 3% on average, while Abbe numbers were about a quarter too high, and absorption near the edge was often only half the measured."}, "notes": ["If p, d or f levels of Pb form a band edge, spin–orbit coupling mixes them, which can brighten a weak or forbidden transition, though not one that parity forbids, and can shrink the spread between polarisations.", "The onsets share the error of HSE06's gap. In our tests on ten halides of Tl or Pb, HSE06 without spin–orbit coupling missed the measured gap by 0.3 eV on average, either way.", "In our tests on five halides of Tl or Pb, HSE06's gap with the coupling was 0.4 to 1.0 eV narrower than the measured one.", "Coordinates of k are in the reciprocal axes of the conventional cell.", "The remaining notes are on the crystal's structure and ground state.", "Without spin–orbit coupling, the gap in r²SCAN+rVV10 of a halide of Tl or Pb is typically about 10% too narrow.", "With spin–orbit coupling a gap in r²SCAN+rVV10 is usually too narrow, so it needn't be nearer the real one than the gap without."], "caution": "Some of these results are doubtful; see the notes after them.", "structure": {"cell": {"a": 12.673, "b": 8.515, "c": 7.233, "beta": 112.32}, "sites": [["Li", "4i", 0.336, 0, 0.8843], ["Pb", "2a", 0, 0, 0], ["Pb", "4h", 0, 0.2672, 0.5], ["Cl", "4i", 0.1302, 0, 0.7451], ["Cl", "4i", 0.3662, 0, 0.233], ["Cl", "8j", 0.1277, 0.2586, 0.2448]], "relaxed_in": "r²SCAN+rVV10", "starting_structure": "a calculated one from the Alexandria database"}, "values": {"refractive_index_at_long_wavelengths": 1.92, "electronic_permittivity": 3.68, "refractive_index_at_589_nm": 1.97, "refractive_index_at_589_nm_by_polarisation": {"nearly perpendicular to the bc plane": 1.93, "along b": 2.0, "at 4° from c": 2.0}, "birefringence_at_long_wavelengths": 0.064, "birefringence_at_589_nm": 0.07, "abbe_number": 24, "onset_of_direct_absorption_at_1_per_μm_eV": 4.65, "onset_above_band_gap_eV": 0.32, "onset_of_direct_absorption_at_10_per_μm_eV": 5.11, "direct_absorption_at_589_nm_per_μm": 0, "efficiency_of_an_ideal_solar_cell_0.5_μm_thick_by_direct_absorption_percent": 0.0}, "ground_state": {"method": "r²SCAN+rVV10", "program": "dft", "energy_above_hull_meV_per_atom": 86, "magnetic_order": "none"}, "notes_on_the_results": {"notes": ["Every transition is moved up by 0.60 eV, which makes the least direct gap 4.33 eV, as in HSE06. That is also its band gap.", "The transition across r²SCAN+rVV10's least direct gap, at the zone-boundary point k = (1, 0, 0), is forbidden or nearly so: its Kane energy 2|p|²/m is under 0.01 eV. The first transition at that point whose mean Kane energy is 1 eV or more lies 1.43 eV higher.", "Direct absorption that is under 1 per μm, but can still matter in a thick piece, begins at the least direct gap of 4.33 eV.", "Some polarisation reaches 1 per μm at 4.59 eV, and at 4.87 eV all of them do, a spread of 0.29 eV. The first polarisation lies nearly perpendicular to the bc plane and the last along b, 90° apart.", "Up to 11 eV, the mean ε₂, smoothed by 0.1 eV, has peaks of 9.3 at 6.7 eV and 1.7 at 9.2 eV.", "Spin–orbit coupling, which is left out, narrows the least direct gap by 0.52 eV, and may move the onsets by as much."]}, "run_times": {"this_property": ["HSE06 single point with band energies (13 atoms, 18 k-points, bands at 4 k-points): 16 s on 16 vCPUs (Intel Xeon).", "r²SCAN+rVV10 single point with independent-particle optics (13 atoms, 48 k-points, 12-point k-mesh for the optics, 117 bands, k·p interpolation between the k-points): 86 s on 4 vCPUs (Intel Xeon).", "r²SCAN+rVV10 single point with independent-particle optics (13 atoms, 48 k-points, 1 k-point for the optics, 32 empty bands): 57 s on 4 vCPUs (Intel Xeon).", "Together these used 14 vCPU-minutes."]}}